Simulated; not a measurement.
{"formula": "CuPdRh2O6", "space_group": "Cmmm", "property": "magnetic ground state among collinear orders", "method": {"name": "r²SCAN", "program": "dft", "known_error": "On oxides and halides that come out as metals without a U in our tests, it told rightly whether a magnet has a net moment or is an antiferromagnet in 25 of 44, and gave moments to 32 of 38 that have no magnetic order. Its competing phases and elements may have used any of our builds. Put on one zero, their energies agreed within 0.13 meV per atom in nine of ten, but about one magnetic run in fifty ended in another state."}, "notes": ["The moments are spins alone, and a site's is that within a sphere whose radius is about 0.4 of its atom's shortest bond. That holds only a third to three quarters of a 4d or 5d ion's spin.", "A label such as O1 counts that element's sites, in the structure's order.", "r²SCAN binds monovalent Cu in oxides too weakly against divalent Cu and the metal, by about 0.1 eV for each Cu atom in our test against measurement. So it makes Cu₂O unstable against CuO and Cu, though the real one is stable.", "Without a U, r²SCAN can turn an insulating oxide or halide with moments into a metal.", "r²SCAN can give a metal moments that are too large, or that the real one lacks, and can choose the wrong order."], "caution": "Some of these results are doubtful; see the notes after them.", "values": {"magnetic_order": "ferromagnetic", "kind_of_order_is_decided_in_this_method": true, "net_moment_μB_per_formula_unit": 2.57, "magnetisation_T": 0.27, "site_moments_μB": {"Cu": 0.64, "Pd": 0.11, "Rh": 0.34, "O1": 0.17, "O2": 0.15}, "spin_polarisation_at_fermi_level_percent": -42, "list_of_orders": [{"order": "parallel spins", "energy_meV_per_magnetic_atom": 0}, {"order": "Cu opposed to Rh (spins opposed in none of the Cu–Cu pairs at 3.06 Å, all of the Cu–Rh pairs at 3.43 Å and none of the Rh–Rh pairs at 3.60 Å)", "energy_meV_per_magnetic_atom": 9.6}, {"order": "spins opposed in none of the Cu–Cu pairs at 3.06 Å, half of the Cu–Rh pairs at 3.43 Å and all of the Rh–Rh pairs at 3.60 Å", "energy_meV_per_magnetic_atom": 12.6}, {"order": "spins opposed in all of the Cu–Cu pairs at 3.06 Å (no moment on Rh)", "energy_meV_per_magnetic_atom": 14.5}]}, "structure": {"cell": {"a": 7.205, "b": 9.925, "c": 3.062}, "sites": [["Cu", "2a", 0, 0, 0], ["Pd", "2b", 0.5, 0, 0], ["Rh", "4f", 0.25, 0.25, 0.5], ["O", "4j", 0, 0.1414, 0.5], ["O", "8p", 0.1894, 0.3635, 0]], "relaxed_in": "r²SCAN", "starting_structure": "a calculated one from the Open Quantum Materials Database"}, "ground_state": {"method": "r²SCAN", "program": "dft", "energy_above_hull_meV_per_atom": 85}, "notes_on_the_results": {"notes": ["By their coarse meshes of k-points, the list's energies can be several meV off.", "The polarisation is averaged over about 0.1 eV, and is negative since it favours the minority spin.", "This is the lowest state found from 18 collinear starts. The list's distances and energies, per Cu or Rh atom, are from rougher runs with fewer k-points, on the structure relaxed from parallel spins. With the full k-points, and relaxed only where that promised a gain, the best other state lies 9.6 meV per Cu or Rh atom higher. The list leaves out further states, from +13.4 up.", "The ground state leaves out spin–orbit coupling, which is strong on Rh, and can change or remove the moments, and with them the order and any gap."]}}